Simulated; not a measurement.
{"formula": "Ni2RhSb6", "space_group": "P-31m", "property": "electric field gradients and quadrupole couplings", "method": {"name": "r²SCAN", "program": "our DFT code", "known_error": "In our tests on 74 crystals, 83 quadrupole couplings of various elements lay typically 10% from the measured ones, and within 25% four times in five, though small ones can be far off."}, "notes": ["The gradients are for atoms at rest. Vzz is the tensor's principal value of largest size. A coupling is the size of eQVzz/h, for the isotope's tabulated quadrupole moment Q (Stone, IAEA, INDC(NDS)-0833, 2021).", "Spin–orbit coupling is left out, which can move the gradients at and beside Sb. In our tests it moved some heavy elements' by next to nothing, and Bi's in Bi₂Se₃ by over half.", "The gradient at Ni is less sure than the known error says. In our repeats of gradients over 0.3 × 10²¹ V/m² that passed our other checks, our DFT code's and VASP's sizes differed by over a quarter at 17 of 48 sites of Ni and 12 of 44 of Ir, against 4% of all others."], "caution": "Some of these results are doubtful; see the notes after them.", "structure": {"cell": {"a": 6.671, "c": 5.028}, "sites": [["Ni", "2c", "1/3", "2/3", 0], ["Rh", "1b", 0, 0, 0.5], ["Sb", "6k", 0.3541, 0, 0.2622]], "relaxed_in": "r²SCAN", "starting_structure": "a calculated one from the Alexandria database"}, "values": {"sites": {"Ni": {"Vzz_1e21_V_per_m2": 1.01, "asymmetry": 0.0, "isotope": "61Ni", "quadrupole_coupling_size_MHz": 3.94, "highest_NQR_line_MHz": 1.97}, "Rh": {"Vzz_1e21_V_per_m2": -3.6, "asymmetry": 0.0}, "Sb": {"Vzz_1e21_V_per_m2": 18.1, "asymmetry": 0.17, "Vzz_axis": "at 72° to its shortest bond (to Ni)", "isotope": "121Sb", "quadrupole_coupling_size_MHz": 238, "highest_NQR_line_MHz": 70.8}}}, "ground_state": {"method": "r²SCAN", "program": "our DFT code", "energy_above_hull_meV_per_atom": 54, "magnetic_order": "none"}, "notes_on_the_results": {"notes": ["By Löwdin's projections, Sb's p orbital along the axis of Vzz holds 1.00 electrons, and the two across it 1.15 each on average. These counts move charge from anions to cations, so they compare only between sites with like neighbours, and to about 0.03 electron. In our tests an imbalance of under 0.2 electron followed the gradient poorly.", "At Ni and Rh, a coarser mesh of k-points may change the gradient by up to a quarter, or by 0.04 × 10²¹ V/m² where it is small."]}, "run_times": {"this_property": ["Our DFT code, r²SCAN single point with electric field gradients, 2 runs (9 atoms): 14 s (1,300 k-points) and 25 s (2,304 k-points) on 16 vCPUs (AMD EPYC).", "Our DFT code, r²SCAN single point (9 atoms, 640 k-points): 36 s on 4 vCPUs (AMD EPYC).", "Together these used 13 vCPU-minutes."]}}